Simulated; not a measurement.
{"formula": "HfZr2C3", "space_group": "C2/m", "property": "surface energy and work function", "of": {"face": "(0 1 0)", "termination": "HfZrC2, with Zr2C2 at 1.66 Å beneath it as cut"}, "method": {"name": "r²SCAN on a slab", "program": "dft", "known_error": "In our r²SCAN tests, work functions were 0.2 eV too low on average and up to 0.7 (37 faces of 16 crystals), and five elements' mean surface energies within 21% of measurement; compounds' are untested."}, "notes": ["The surface stress is rough: in our test on one face of a metal, it went from 0.8 to 1.9 N/m with the mesh and the thickness.", "The cut breaks 12.9 Hf–C (2.33 Å) and 12.9 Zr–C (2.34 Å) bonds per nm², for the two new faces together.", "The slab is bare and stoichiometric. A learned potential (PET-OMat) chose its cut and starting positions, from which r²SCAN relaxed it. A reconstruction may have been missed, and no other thickness was tried.", "The values leave out spin–orbit coupling."], "structure": {"cell": {"a": 5.742, "b": 9.943, "c": 5.743, "beta": 109.49}, "sites": [["Hf", "4g", 0, 0.3333, 0], ["Zr", "2a", 0, 0, 0], ["Zr", "2d", 0, 0.5, 0.5], ["Zr", "4h", 0, 0.1666, 0.5], ["C", "4i", 0.2528, 0, 0.7525], ["C", "8j", 0.2499, 0.3323, 0.7526]], "relaxed_in": "r²SCAN", "starting_structure": "a calculated one from the Alexandria database", "slab": {"atoms": 36, "thickness_A": 14.9, "surface_cell": {"a": 5.74, "b": 5.74, "gamma": 109.5}}}, "values": {"surface_energy_J_per_m2": 3.63, "work_function_eV": 3.49, "tensile_surface_stress_averaged_over_directions_N_per_m": 1.2, "outer_atoms_move_out_from_slab_middle_A": {"Zr": -0.12, "Hf": -0.17, "C": -0.08}}, "ground_state": {"method": "r²SCAN", "program": "dft", "energy_above_hull_meV_per_atom": 3, "magnetic_order": "none"}, "run_times": {"this_property": ["The learned potential PET-OMat, first guess at the structure, which DFT may not use (12 atoms): 9 s on 4 vCPUs (Intel Xeon).", "The learned potential PET-OMat, screening and relaxations of candidate slabs, 3 runs (at most 112 atoms): from 27 s (1 face) to 2.8 min (17 faces) on 16 vCPUs, summing to 3.8 min.", "r²SCAN relaxation in a fixed cell, 3 runs (cell with vacuum): from 32 s (36 atoms, 49 k-points, 5 steps) to 68 s (60 atoms, 24 k-points, 4 steps) on 16 vCPUs, summing to 2.6 min.", "r²SCAN single point, 6 runs: from 37 s (12 atoms, 1,400 k-points) to 96 s (60 atoms, 48 k-points, cell with vacuum) on 16 vCPUs, summing to 6.1 min.", "Together these used 3.4 vCPU-hours.", "These runs were for 3 cuts of its faces together."]}}